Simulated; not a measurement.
{"material": "amorphous Sb₂₂Se₇₈", "family": "infrared chalcogenide glasses", "design": {"base": "Se", "second": "Sb", "second_percent": 22, "third": null, "third_percent": 0, "fourth": null, "fourth_percent": 0}, "nominal_atomic_percent": {"Sb": 22.0, "Se": 78.0}, "method": "One cell of this glass. A learned potential (a NEP) made a melt of about 100 atoms at 1400 K. The DFT code then cooled it on r²SCAN+rVV10's own forces, from 1200 to 300 K at 14 K/ps under 0.3 GPa, at Γ, with large-core PAW datasets, a cutoff of 300 eV, a smearing of 0.15 eV, steps of 10 fs and a loose convergence of the electrons. It then relaxed the atoms and the volume at 0 K, with its usual datasets. One cell's values scatter about the glass's. The load was chosen to bring six trial glasses near their measured densities when a learned potential cooled them. So fast a quench leaves more disorder than a real glass has, and the composition may really crystallise or unmix. The DFT code calculated the cells in r²SCAN+rVV10 at Γ, without spin. A cell counts as relaxed if no force is over 0.15 eV/Å. A learned potential proposes how the ions follow a strain or a field, and directions in which it slides are pinned. That can leave one cell's modulus a fifth too high. The moduli are Voigt's averages, an upper bound. Neighbours are counted within 0.4 Å of the sum of their covalent radii but not across four-membered rings, and their means are over the atoms. The mean bond length averages each kind of bond's median. The formation energy is from the elements' crystals, in the same build and at the same cutoff but on their own k-meshes, with no correction. The electrons' responses are plain r²SCAN's. ε∞ and the Born charges are by perturbation theory, on a shifted 2×2×2 mesh. The spectrum is the DFT code's, of independent electrons on a 2×2×2 mesh, with the empty bands raised by HSE06's shift. Tauc's line is fitted where α is 100,000 to 400,000 per cm. The index is at 1550 nm, from that spectrum alone. The index leaves out the defects' absorption, below the Tauc gap or under 0.25 eV in r²SCAN. From that cut up to the foot of the range of Tauc's fit, or to 0.2 eV above the cut if that is higher, ε₂ is capped by a curve of Tauc's form, (1 − cut/E)², which is scaled to meet the spectrum there, so that ε₂ falls to zero with no step. That shape is a choice. The cut, and the share of ε₂ that the cap keeps, are the whole glass's. A nearly gapless cell's index can be a fifth from the others'.", "check_against_measurements": "None of these values has been checked against measurements.", "atoms_in_the_cell": {"Sb": 22, "Se": 78}, "density_g_per_cm3": 4.698, "youngs_modulus_gpa": null, "mean_coordination": 2.28, "mean_bond_length_angstrom": 2.519, "formation_energy_ev_per_atom": -0.049, "static_dielectric_constant": 16.406, "refractive_index": 2.914, "tauc_gap_ev": 1.437, "bulk_modulus_gpa": null, "shear_modulus_gpa": null, "electronic_dielectric_constant": 8.749, "hse06_gap_between_levels_at_gamma_ev": 1.425, "failures": [], "structure_relaxed_by_dft": {"cubic_cell_side_angstrom": 14.619, "positions_angstrom": {"Sb": [[9.401, 10.516, 4.251], [1.143, 7.916, 14.027], [5.117, 3.743, 3.357], [10.198, 12.358, 7.839], [13.783, 13.591, 12.97], [2.432, 11.467, 11.723], [6.669, 0.372, 7.355], [10.526, 7.408, 10.854], [9.316, 2.488, 10.759], [7.612, 1.525, 14.595], [1.572, 14.45, 2.109], [3.746, 0.384, 10.21], [6.715, 8.122, 6.206], [5.444, 4.627, 14.133], [13.609, 3.864, 13.868], [11.767, 9.047, 14.331], [4.567, 3.251, 7.677], [3.767, 5.57, 11.107], [0.554, 2.541, 10.133], [12.159, 5.685, 5.384], [7.893, 5.422, 8.935], [0.138, 13.752, 7.928]], "Se": [[6.564, 2.679, 6.08], [0.166, 8.452, 11.042], [2.595, 11.11, 1.285], [4.571, 8.324, 11.335], [9.588, 13.07, 4.882], [10.405, 3.467, 7.194], [4.19, 10.091, 7.328], [2.851, 2.607, 11.419], [5.401, 5.875, 8.533], [5.661, 0.852, 1.692], [8.99, 11.134, 1.785], [2.741, 11.266, 5.913], [9.489, 0.886, 1.679], [3.308, 0.65, 7.709], [5.633, 13.587, 12.413], [8.267, 11.18, 10.626], [11.258, 1.555, 6.105], [1.174, 9.539, 2.352], [12.299, 12.843, 6.215], [4.932, 7.521, 4.397], [0.5, 1.467, 6.736], [0.068, 5.106, 10.024], [1.79, 9.682, 9.859], [11.965, 12.98, 0.137], [1.291, 13.89, 10.425], [6.636, 7.736, 12.51], [8.504, 6.758, 4.926], [13.895, 13.8, 3.206], [6.122, 2.018, 9.465], [4.535, 11.172, 2.646], [13.284, 2.398, 1.434], [10.834, 4.665, 3.41], [2.114, 5.755, 9.081], [0.71, 0.555, 14.338], [3.951, 12.615, 4.402], [13.022, 4.527, 2.45], [3.681, 13.871, 13.631], [14.293, 7.847, 7.32], [12.79, 10.637, 5.545], [10.482, 7.71, 1.576], [8.331, 7.912, 9.527], [11.074, 4.448, 13.706], [11.656, 9.229, 9.354], [4.648, 11.527, 9.178], [13.097, 6.988, 13.579], [13.066, 10.06, 11.052], [6.862, 12.323, 9.006], [8.325, 1.399, 3.631], [13.168, 11.99, 1.903], [2.119, 7.44, 1.832], [7.634, 4.011, 0.734], [8.84, 12.84, 12.198], [2.06, 5.658, 13.106], [9.158, 0.126, 8.204], [12.687, 0.205, 9.089], [10.314, 7.212, 6.416], [0.633, 7.223, 5.271], [7.414, 13.943, 4.316], [3.947, 5.461, 5.017], [11.63, 12.961, 10.03], [5.813, 7.156, 14.609], [13.337, 7.603, 3.923], [0.407, 11.295, 13.339], [8.447, 8.873, 1.388], [7.281, 12.614, 13.921], [9.723, 8.994, 12.706], [11.321, 3.566, 9.387], [6.975, 10.494, 5.07], [8.102, 4.693, 11.427], [13.335, 2.147, 11.905], [13.344, 1.985, 5.187], [14.437, 10.175, 7.263], [3.605, 4.376, 1.35], [3.63, 9.416, 13.221], [3.996, 1.384, 0.139], [10.318, 2.257, 13.167], [3.399, 2.046, 4.42], [1.409, 2.246, 3.115]]}}, "notes_on_the_results": {"why_null": "Values of youngs_modulus_gpa, bulk_modulus_gpa and shear_modulus_gpa that aren't known to be sound are left out."}, "run_times": ["melt and quench on a learned NEP in LAMMPS, and an anneal on PET-MAD-S 1.6, of which only 4 hot melts are used here, 6 runs (100 atoms): 1,025 to 1,076 s each on 4 vCPUs (AMD EPYC).", "r²SCAN+rVV10 dynamics in the DFT code, for one of a quench's four stages, 16 runs (100 atoms): 2,268 to 7,072 s each on 16 vCPUs (AMD EPYC, Intel Xeon).", "r²SCAN+rVV10 relaxation, 4 runs (100 atoms): 102 to 358 s each on 8 vCPUs (AMD EPYC, Intel Xeon).", "r²SCAN+rVV10 elastic constants in the DFT code, with the ions' moves proposed by the learned potential PET-MAD-S 1.6, 3 runs (100 atoms): 266 to 663 s each on 16 vCPUs (Intel Xeon).", "r²SCAN optical spectrum and HSE06 levels in the DFT code, 4 runs (100 atoms): 212 to 410 s each on 16 vCPUs (Intel Xeon).", "elastic constants in the DFT code, with no result: 149 s on 16 vCPUs (Intel Xeon).", "r²SCAN response to a field in the DFT code, 4 runs (100 atoms): 511 to 3,299 s each on 16 vCPUs (AMD EPYC, Intel Xeon).", "r²SCAN+rVV10 force constants in the DFT code, along moves proposed by the learned potential PET-MAD-S 1.6, 3 runs (100 atoms): 140 to 275 s each on 16 vCPUs (AMD EPYC, Intel Xeon).", "r²SCAN+rVV10 force constants in the DFT code, with no result: 135 s on 16 vCPUs (Intel Xeon)."]}